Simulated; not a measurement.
{"formula": "Sr2ZnS3", "space_group": "Pnma", "property": "orbital make-up of the electronic states", "method": {"name": "r²SCAN, with Löwdin's projections of the states", "program": "our DFT code", "known_error": "In our tests on 61 crystals, our DFT code and VASP agreed within 0.05 eV on a centre and 1 point on a share nine times in ten, but another choice of orbitals often changes a share by 10 to 60% of itself, and typically moves a centre by 0.1 eV, or by 0.3 for an early metal's d and 0.7 for a metal's p."}, "notes": ["Our DFT code projects the states on free atoms' orbitals, made orthogonal by Löwdin's method, and our own script averages over energy, so counts and shares are approximate.", "A shell's centre is the mean energy of the middle 80% of its filled states, over all its element's atoms, and its marks are the means around their 10% and 90% points. Its count includes its share of the bonds, so a formally empty shell has one too.", "In our tests against measurement (in arXiv:1505.05245 and arXiv:2007.11150), r²SCAN put the d states of Zn and Cd 1.6 to 3.2 eV too high.", "Energies are from the valence-band top, and states are counted down to −17 eV. A shell may have gaps between its marks, so its centre is a mean and needn't be a level. Weight in a distant band can pull a mark far out, and the centre too.", "The shares of the highest filled and the lowest empty state are means over any states that are degenerate with them. Those within 0.3 eV can differ, since a flatter band nearby can outweigh that state.", "The rest of the states lies in shells that aren't named, such as most elements' outer s, or in no orbital, as between the atoms. Most metals' empty p shells aren't projected on, so their neighbours' counts and shares take in part of that weight.", "The empty d shell of Sr is projected on for the shares, and not for the counts.", "The d shell of Sr is wide enough to take in part of the neighbours' states, so its weight in the filled states can be too high.", "The remaining notes are on the crystal's structure and ground state.", "The gap in r²SCAN is typically 20 to 30% too narrow, by our tests."], "values": {"filled_shells": {"Zn 3d": {"electrons_per_atom": 10.0, "centre_eV": -6.09, "lower_mark_eV": -6.3, "upper_mark_eV": -5.7}, "S 3p": {"electrons_per_atom": 5.4, "centre_eV": -1.63, "lower_mark_eV": -3.7, "upper_mark_eV": -0.5}}, "shares_within_0.3_eV_of_the_valence_band_top_percent": {"S 3p": 92, "Sr 4d": 3, "Zn 3d": 3, "the rest": 2}, "shares_within_0.3_eV_of_the_conduction_band_bottom_percent": {"Sr 4d": 64, "S 3p": 6, "the rest": 30}, "shares_of_the_highest_filled_state_percent": {"S 3p": 94, "Zn 3d": 3, "Sr 4d": 2, "the rest": 2}, "shares_of_the_lowest_empty_state_percent": {"Sr 4d": 73, "S 3p": 4, "the rest": 23}}, "structure": {"cell": {"a": 8.481, "b": 4.072, "c": 16.438}, "sites": [["Sr", "4c", 0.0804, 0.25, 0.2149], ["Sr", "4c", 0.2424, 0.25, 0.9579], ["Zn", "4c", 0.128, 0.25, 0.6338], ["S", "4c", 0.0061, 0.25, 0.4006], ["S", "4c", 0.1812, 0.25, 0.7737], ["S", "4c", 0.3737, 0.25, 0.5719]], "relaxed_in": "r²SCAN", "starting_structure": "a calculated one from the Materials Project"}, "ground_state": {"method": "r²SCAN", "program": "our DFT code", "energy_above_hull_meV_per_atom": 36, "magnetic_order": "none"}, "run_times": {"this_property": ["Our DFT code, r²SCAN single point with density of states, 2 runs (24 atoms, 54 k-points, 392-point k-mesh for the density of states): 41 s to 1.8 min each on 16 vCPUs.", "Of these, the runs added for the analysis of the shells (methods run: r²SCAN) used 29 vCPU-minutes.", "Of these, the runs added for the analysis of the band edges (methods run: r²SCAN) used 11 vCPU-minutes.", "A calculation may also rest on runs that weren't added for it."]}}